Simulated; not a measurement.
{"formula": "Ba3Mg8Zn", "space_group": "R3m", "property": "relaxed structure and formation energy", "method": {"name": "r²SCAN", "program": "dft", "known_error": "On alloys and other crystals with few anions or none in our tests, it missed measured formation enthalpies by 0.05 eV per atom and volumes by 1.5% on average. Its competing phases and elements may have used any of our builds. Put on one zero, their energies agreed within 0.13 meV per atom in nine of ten, but about one magnetic run in fifty ended in another state."}, "notes": ["The hull is built from a list of measured and predicted phases of these elements, in the same method. Most of those were relaxed by a learned potential and then loosely by DFT, which in a few left the potential's cell as it was.", "The states at the Fermi level are averaged over about 0.1 eV.", "A label such as Ba1 counts that element's sites, in the structure's order.", "The formation energy is relative to bcc Ba, hcp Mg and hcp Zn.", "Our list of phases has no other structure of this formula, so none was compared."], "values": {"formation_energy_eV_per_atom": 0.02, "energy_above_hull_meV_per_atom": 128, "cohesive_energy_eV_per_atom": 1.75, "band_gap_eV": 0.0, "states_at_fermi_level_per_eV_per_atom": 0.76, "unenhanced_sommerfeld_coefficient_mJ_per_K2_per_mol_of_atoms": 1.78, "density_g_per_cm3": 2.97, "volume_Å3_per_atom": 31.33, "magnetic_order": "none", "dimensions_of_bonding": 3, "is_polar": true, "nearest_neighbours_Å": {"Mg–Zn": 3.1, "Mg–Mg": 3.15, "Ba–Mg": 3.61}, "neighbours": {"Ba1": "12 Mg (3 at 3.61, 3 at 3.76 and 6 at 3.78 Å), 3 Zn at 3.75 Å and 1 Ba at 4.03 Å", "Ba2": "12 Mg (3 at 3.78, 6 at 3.81 and 3 at 3.83 Å) and 4 Ba at 4.03 Å", "Ba3": "12 Mg (6 at 3.68, 3 at 3.82 and 3 at 4.07 Å) and 3 Ba at 4.03 Å", "Mg1": "6 Mg (3 at 3.15 and 3 at 3.17 Å), 3 Zn at 3.72 Å and 3 Ba at 3.76 Å", "Mg2": "6 Mg (3 at 3.23 and 3 at 3.30 Å) and 6 Ba (3 at 3.78 and 3 at 3.82 Å) [icosahedron]", "Mg3": "6 Mg (1 at 3.15, 4 at 3.22 and 1 at 3.23 Å) and 4 Ba (1 at 3.61, 2 at 3.68 and 1 at 3.83 Å)", "Mg4": "1 Zn at 3.10 Å, 6 Mg at 3.17 to 3.30 Å and 5 Ba (2 at 3.78, 2 at 3.81 and 1 at 4.07 Å) [icosahedron]", "Zn": "3 Mg at 3.10 Å and 3 Ba at 3.75 Å [3 more Mg at 3.72 Å]"}, "lowest_mixture_of_other_formulas": [{"formula": "BaMg2", "space_group": "P6_3/mmc", "share_of_atoms": 0.654, "formation_energy_eV_per_atom": -0.097, "structure_is_from": "the Materials Project"}, {"formula": "BaMg9Zn2", "space_group": "I4_1/amd", "share_of_atoms": 0.308, "formation_energy_eV_per_atom": -0.113, "structure_is_from": "Alexandria"}, {"formula": "BaZn5", "space_group": "Cmcm", "share_of_atoms": 0.038, "formation_energy_eV_per_atom": -0.26, "structure_is_from": "the Materials Project"}], "energy_above_that_mixture_meV_per_atom": 128}, "structure": {"cell": {"a": 6.438, "c": 31.419}, "sites": [["Ba", "3a", 0, 0, 0], ["Ba", "3a", 0, 0, 0.1282], ["Ba", "3a", 0, 0, 0.5113], ["Mg", "3a", 0, 0, 0.3154], ["Mg", "3a", 0, 0, 0.817], ["Mg", "9b", 0.1665, 0.8335, 0.9013], ["Mg", "9b", 0.1689, 0.8311, 0.3966], ["Zn", "3a", 0, 0, 0.6505]], "relaxed_in": "r²SCAN", "before_relaxation": {"source": "a calculated one from the Alexandria database", "space_group": "R3m", "cell": {"a": 6.441, "c": 31.481}, "sites": [["Ba", "3a", 0, 0, 0], ["Ba", "3a", 0, 0, 0.1286], ["Ba", "3a", 0, 0, 0.5125], ["Mg", "3a", 0, 0, 0.316], ["Mg", "3a", 0, 0, 0.8171], ["Mg", "9b", 0.1665, 0.8335, 0.902], ["Mg", "9b", 0.1684, 0.8316, 0.3975], ["Zn", "3a", 0, 0, 0.6482]]}}, "notes_on_the_results": {"notes": ["DFT reaches this structure both by itself and after a learned potential has taken the relaxation's first steps. No distortion of lower symmetry was looked for, except any that an order of spins or orbitals brings, so the crystal may be unstable against one.", "No lower state came from starting with parallel or opposed spins. The first, coarse run had moments, which died in the relaxation."]}, "run_times": {"relaxation_and_ground_state": ["The learned potential PET-MAD, first guess at the structure, which DFT may not use (12 atoms): 18 s on 4 vCPUs (Intel Xeon).", "r²SCAN single point, 10 runs (12 atoms): from 25 s (108 k-points, light settings) to 67 s (108 k-points, spin-polarised, light settings) on 4 vCPUs (Intel Xeon), summing to 8.3 min.", "r²SCAN single point, 2 runs (24 atoms, 64 k-points, spin-polarised, light settings): 23 to 35 s each on 16 vCPUs (Intel Xeon).", "r²SCAN relaxation (12 atoms, 108 k-points, spin-polarised, 6 steps): 32 s on 16 vCPUs (Intel Xeon).", "r²SCAN relaxation (12 atoms, 49 k-points, 4 steps): 25 s on 4 vCPUs (Intel Xeon).", "r²SCAN single point with band energies (12 atoms, 108 k-points, bands at 68 k-points): 9 s on 16 vCPUs (AMD EPYC).", "Together these used 62 vCPU-minutes."]}}